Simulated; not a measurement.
{"formula": "Ti2NiC", "space_group": "Cmcm", "property": "relaxed structure and formation energy", "method": {"name": "r²SCAN", "program": "dft", "known_error": "On alloys and other crystals with few anions or none in our tests, it missed measured formation enthalpies by 0.05 eV per atom and volumes by 1.5% on average. Its competing phases and elements may have used any of our builds. Put on one zero, their energies agreed within 0.13 meV per atom in nine of ten, but about one magnetic run in fifty ended in another state."}, "notes": ["A learned potential took the relaxation's first steps, and DFT finished it. No distortion of lower symmetry was looked for, except any that an order of spins or orbitals brings, so the crystal may be unstable against one.", "The hull is built from a list of measured and predicted phases of these elements, in the same method. Most of those were relaxed by a learned potential and then loosely by DFT, which in a few left the potential's cell as it was.", "In our tests the cohesive energies of 22 transition metals missed by 0.4 eV per atom on average, and a compound carries its elements' errors in proportion.", "The states at the Fermi level are averaged over about 0.1 eV.", "A label such as Ti1 counts that element's sites, in the structure's order.", "Our list of phases has no other structure of this formula, so none was compared."], "values": {"formation_energy_eV_per_atom": -0.653, "energy_above_hull_meV_per_atom": 78, "cohesive_energy_eV_per_atom": 6.06, "band_gap_eV": 0.0, "states_at_fermi_level_per_eV_per_atom": 0.42, "unenhanced_sommerfeld_coefficient_mJ_per_K2_per_mol_of_atoms": 1.0, "density_g_per_cm3": 5.71, "volume_Å3_per_atom": 12.1, "magnetic_order": "none", "dimensions_of_bonding": 3, "is_polar": false, "nearest_neighbours_Å": {"Ti–C": 2.06, "Ni–Ni": 2.36}, "neighbours": {"Ti1": "1 C at 2.06 Å, 6 Ni (4 at 2.40 and 2 at 3.08 Å) and 8 Ti (4 at 3.08, 2 at 3.10 and 2 at 3.16 Å)", "Ti2": "5 C (1 at 2.10 and 4 at 2.22 Å), 12 Ti at 3.00 to 3.16 Å and 1 Ni at 3.05 Å", "Ni": "2 Ni at 2.36 Å and 7 Ti (4 at 2.40, 1 at 3.05 and 2 at 3.08 Å)", "C": "6 Ti (1 at 2.06, 1 at 2.10 and 4 at 2.22 Å) [CTi₆ octahedron]"}, "lowest_mixture_of_other_formulas": [{"formula": "Ti3C2", "space_group": "Fddd", "share_of_atoms": 0.625, "formation_energy_eV_per_atom": -0.903, "structure_is_from": "Alexandria"}, {"formula": "TiNi3", "space_group": "P6_3/mmc", "share_of_atoms": 0.25, "formation_energy_eV_per_atom": -0.465, "structure_is_from": "the Materials Project"}, {"formula": "TiNi", "space_group": "Cmcm", "share_of_atoms": 0.125, "formation_energy_eV_per_atom": -0.4, "structure_is_from": "the Materials Project"}], "energy_above_that_mixture_meV_per_atom": 78}, "structure": {"cell": {"a": 3.1, "b": 19.746, "c": 3.164}, "sites": [["Ti", "4c", 0, 0.0905, 0.25], ["Ti", "4c", 0, 0.3012, 0.25], ["Ni", "4c", 0, 0.4557, 0.25], ["C", "4c", 0, 0.1947, 0.25]], "relaxed_in": "r²SCAN", "before_relaxation": {"source": "a calculated one from the Alexandria database", "space_group": "Cmcm", "cell": {"a": 3.108, "b": 20.004, "c": 3.164}, "sites": [["Ti", "4c", 0, 0.0925, 0.25], ["Ti", "4c", 0, 0.3008, 0.25], ["Ni", "4c", 0, 0.4553, 0.25], ["C", "4c", 0, 0.1953, 0.25]]}}, "notes_on_the_results": {"notes": ["Through its 1 C, Ti1 shares corners with 5 Ti (Ti–C–Ti 92 to 180°). Through its 5 C, Ti2 shares edges with 8 Ti, and corners with 9 Ti (Ti–C–Ti 92 to 180°). That count leaves out Ni.", "The formation energy is relative to ω-Ti (lower in r²SCAN than its usual form), ferromagnetic fcc Ni and graphite.", "No lower state came from starting with parallel or opposed spins."]}, "run_times": {"relaxation_and_ground_state": ["The learned potential PET-OMat, first guess at the structure, which DFT may not use (8 atoms): 7 s on 4 vCPUs (Intel Xeon).", "r²SCAN single point, 8 runs (8 atoms): from 6 s (100 k-points, spin-polarised) to 13 s (432 k-points, spin-polarised, light settings) on 4 vCPUs (AMD EPYC), summing to 69 s.", "r²SCAN single point, 4 runs (16 atoms, spin-polarised, light settings): from 7 s to 19 s (both of those: 216 k-points) on 16 vCPUs, summing to 57 s.", "r²SCAN relaxation, 2 runs (8 atoms): 5 s (480 k-points, 5 steps) and 32 s (960 k-points, 4 steps) on 16 vCPUs.", "r²SCAN single point with band energies (8 atoms, 560 k-points, bands at 429 k-points): 5 s on 16 vCPUs (AMD EPYC).", "Together these used 31 vCPU-minutes."]}}